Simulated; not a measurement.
{"material": "amorphous Ti₃₇La₃₆Hf₂₇ oxide", "nominal_atomic_percent": {"Hf": 9.57, "La": 12.77, "O": 64.54, "Ti": 13.12}, "how_its_cells_were_made": "The learned potential PET-MAD-S 1.6 cooled 6 melts of about 99 atoms (starting temperature 4100 to 4500 K) at 90 to 99 K/ps, with its pressure corrected to DFT's, to 45% of their starting temperature, and then to 300 K in a few ps. VASP, in r²SCAN+rVV10 without spin, then relaxed each glass's atoms and volume at 0 K. Springs kept the hot anions from pairing. So fast a quench leaves more disorder than a real glass has, and the composition may really crystallise or unmix.", "cell": "Number 5 of 6. One cell's values scatter about the glass's.", "atoms_in_the_cell": {"Hf": 10, "La": 14, "O": 67, "Ti": 13}, "structure": {"method": "A learned potential's quench, last relaxed in r²SCAN+rVV10 by our DFT code.", "cubic_cell_side_angstrom": 11.314, "positions_angstrom": {"Hf": [[5.33, 4.55, 11.22], [1.79, 4.07, 1.37], [9.21, 9.1, 3.29], [9.17, 11.2, 10.86], [2.76, 2.09, 9.73], [7.56, 2.77, 1.48], [11.25, 4.95, 9.08], [10.45, 8.09, 9.34], [10.44, 2.85, 11.3], [3.48, 4.75, 8.44]], "La": [[1.55, 0.68, 1.41], [4.62, 3.54, 3.32], [9.99, 10.76, 7.12], [4.56, 6.7, 5.84], [10.2, 6.02, 1.59], [7.17, 8.48, 11.08], [6.75, 6.49, 2.76], [0.98, 9.86, 4.4], [7.47, 0.92, 4.77], [7.53, 2.35, 9.02], [4.16, 10.71, 6.85], [1.78, 2.09, 5.51], [9.97, 6.62, 5.8], [5.3, 0.23, 1.11]], "O": [[5.07, 8.21, 3.57], [1.42, 2.57, 11.2], [5.72, 6.63, 0.45], [9.04, 4.11, 1.04], [8.87, 0.34, 9.03], [8.42, 7.76, 1.73], [3.28, 5.59, 4.05], [1.03, 5.6, 2.47], [6.38, 4.42, 1.8], [4.08, 2.17, 5.18], [2.52, 9.04, 7.72], [0.26, 9.72, 8.99], [10.85, 0.81, 0.19], [6.18, 1.76, 2.69], [4.27, 3.37, 9.84], [10.74, 4.63, 7.16], [10.09, 3.21, 9.31], [2.64, 0.19, 8.87], [2.81, 7.61, 0.83], [1.85, 8.25, 2.83], [2.28, 11.23, 5.72], [8.53, 5.05, 4.52], [1.64, 9.91, 0.01], [10.38, 7.49, 3.68], [5.69, 1.35, 7.62], [7.35, 6.45, 6.69], [10.74, 3.0, 5.03], [7.36, 10.14, 3.2], [0.9, 6.15, 5.45], [8.85, 1.8, 2.94], [3.7, 4.49, 1.12], [0.11, 4.75, 11.21], [8.79, 1.69, 6.67], [7.28, 10.78, 0.15], [6.18, 2.59, 0.0], [9.85, 10.41, 4.65], [0.12, 1.63, 7.22], [0.17, 8.67, 6.27], [3.22, 2.71, 7.57], [5.9, 5.34, 4.54], [0.49, 0.87, 3.63], [9.27, 8.37, 7.65], [2.87, 6.24, 7.32], [5.61, 8.7, 6.34], [9.38, 6.18, 9.4], [6.83, 4.85, 9.77], [3.5, 1.04, 11.29], [8.08, 4.24, 7.49], [7.85, 8.15, 4.75], [6.54, 2.98, 5.45], [9.28, 9.2, 10.54], [4.06, 5.94, 9.97], [3.33, 10.48, 2.5], [3.77, 8.93, 9.87], [11.28, 7.56, 11.29], [2.45, 2.75, 2.73], [10.98, 9.61, 2.03], [0.5, 6.86, 8.42], [1.71, 4.05, 9.06], [11.25, 3.03, 1.99], [6.98, 7.7, 8.8], [2.59, 8.01, 5.24], [5.47, 10.91, 4.89], [7.67, 10.18, 6.54], [8.59, 1.87, 11.24], [5.11, 4.55, 7.15], [4.98, 9.03, 0.93]], "Ti": [[10.56, 2.17, 3.43], [7.26, 4.68, 5.7], [0.93, 8.63, 1.06], [3.73, 8.77, 2.28], [1.6, 7.67, 6.85], [2.12, 9.86, 9.37], [1.79, 6.54, 3.96], [7.43, 8.44, 7.05], [4.13, 7.54, 10.95], [7.72, 5.82, 8.57], [6.28, 9.35, 4.51], [10.19, 2.85, 6.9], [4.95, 2.7, 6.68]]}}, "density": {"method": "The volume that VASP's r²SCAN+rVV10 gave after the learned potential's quench.", "known_error": "It was 4% from the measured density (root mean square) in 45 oxide glasses and dense films.", "g_per_cm3": 6.22}, "thermal_conductivity": {"method": "Calculated by the harmonic theory of Allen and Feldman, in r²SCAN+rVV10 without spin, by our plane-wave PAW DFT code. That relaxed the cell's atoms again at its volume, to 0.003 eV/Å, and found its force constants by perturbation theory, at 500 eV and Γ. They were interpolated to 4×4×4 wavevectors, with the long-ranged forces of the Born charges. A mode's diffusivity sums its couplings to the others by the heat flux, and we gave that sum's delta function a Gaussian's standard deviation of 1 meV, which is four spacings of the lower half of the modes. The modes have Bose–Einstein statistics, and the structure is frozen at every temperature. Anharmonicity, the long free paths of sound waves, any electrons' heat and a film's interfaces are left out.", "known_error": "It usually reads low, and it failed its check on films. For about 55 bulk oxide glasses at room temperature, it gave a median 0.8 of the measured value, and 0.65 to 1.1 for eight in ten. About a quarter of those were measured as diffusivities, which we multiplied by our own heat capacities. For 19 oxide and nitride films the median was 0.8 too, but that range was 0.5 to 1.6, and it predicted the changes between one laboratory's films no better than assuming none. In–Zn and In–Ga–Zn oxides read 0.45 to 0.75, and no oxide of Hf or Zr could be checked. Other temperatures are nearly unchecked, and the cold values can be much lower still, as Si₃N₄'s was at 100 K.", "at_300_k_w_per_m_k": 0.762, "along_x_y_and_z_at_300_k_w_per_m_k": [0.822, 0.7, 0.765], "by_temperature_w_per_m_k": {"100 K": 0.385, "150 K": 0.527, "200 K": 0.632, "250 K": 0.708, "300 K": 0.762, "400 K": 0.83, "500 K": 0.868, "600 K": 0.891}}, "dielectric_response": {"method": "Perturbation theory in r²SCAN+rVV10 by our DFT code, on a shifted 2×2×2 mesh, with the ions' part from the harmonic modes at Γ. One soft mode can dominate that part in a cell.", "known_error": "These weren't themselves checked against measurements. In 356 oxide cells both constants were a median 2% above those of a method in VASP, whose static constant erred by about 25% against measured oxides. That one was 1.6 to 1.8 times too high for five of nine films with much La or Zr, and only 0.4 to 0.6 of the four highest measured constants, those of Nb₂O₅, SrTa₂O₆, LaLuO₃ and a bismuth borate.", "electronic_dielectric_constant": 4.41, "static_dielectric_constant": 21.0, "mean_born_charges_e": {"Hf": 5.05, "La": 4.25, "O": -2.51, "Ti": 4.46}}, "run_times": ["r²SCAN+rVV10 relaxation, perturbation theory with a field and Allen–Feldman sums in our DFT code (104 atoms): 873 s on 16 vCPUs (AMD EPYC)."]}